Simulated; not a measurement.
{"formula": "Ca2PtGa2", "space_group": "C2/m", "property": "relaxed structure and formation energy", "method": {"name": "r²SCAN", "program": "dft", "known_error": "On alloys and other crystals with few anions or none in our tests, it missed measured formation enthalpies by 0.05 eV per atom and volumes by 1.5% on average. Its competing phases and elements may have used any of our builds. Put on one zero, their energies agreed within 0.13 meV per atom in nine of ten, but about one magnetic run in fifty ended in another state."}, "notes": ["A learned potential took the relaxation's first steps, and DFT finished it. No distortion of lower symmetry was looked for, except any that an order of spins or orbitals brings, so the crystal may be unstable against one.", "The values with spin–orbit coupling rest on a further run, with no atom moved. All the others leave it out.", "The hull is built from a list of measured and predicted phases of these elements, in the same method. Most of those were relaxed by a learned potential and then loosely by DFT, which in a few left the potential's cell as it was.", "In our tests the cohesive energies of 22 transition metals missed by 0.4 eV per atom on average, and a compound carries its elements' errors in proportion.", "The states at the Fermi level are averaged over about 0.1 eV.", "A label such as Ca1 counts that element's sites, in the structure's order.", "The formation energy is relative to fcc Ca, fcc Pt and α-Ga.", "Our list of phases has no other structure of this formula, so none was compared."], "values": {"formation_energy_eV_per_atom": -0.797, "energy_above_hull_meV_per_atom": 39, "cohesive_energy_eV_per_atom": 3.9, "band_gap_eV": 0.0, "states_at_fermi_level_per_eV_per_atom": 0.52, "unenhanced_sommerfeld_coefficient_mJ_per_K2_per_mol_of_atoms": 1.22, "density_g_per_cm3": 6.09, "volume_Å3_per_atom": 22.63, "magnetic_order": "none", "formation_energy_with_spin_orbit_eV_per_atom": -0.787, "band_gap_with_spin_orbit_eV": 0.0, "states_at_fermi_level_with_spin_orbit_per_eV_per_atom": 0.52, "dimensions_of_bonding": 3, "is_polar": false, "nearest_neighbours_Å": {"Pt–Ga": 2.53, "Ca–Pt": 3.06, "Ca–Ga": 3.1}, "neighbours": {"Ca1": "4 Pt (1 at 3.06, 2 at 3.19 and 1 at 3.45 Å), 7 Ga (4 at 3.18, 1 at 3.22 and 2 at 3.36 Å) and 4 Ca (1 at 3.60, 1 at 3.74 and 2 at 3.77 Å)", "Ca2": "6 Ga at 3.10 to 3.24 Å, 2 Pt at 3.20 Å and 6 Ca (2 at 3.74, 2 at 3.77 and 2 at 3.88 Å)", "Pt": "4 Ga (2 at 2.53, 1 at 2.54 and 1 at 2.62 Å) and 6 Ca at 3.06 to 3.45 Å", "Ga1": "3 Pt (2 at 2.53 and 1 at 2.62 Å), 6 Ca at 3.13 to 3.36 Å and 1 Ga at 3.20 Å", "Ga2": "1 Pt at 2.54 Å, 1 Ga at 2.56 Å (Pt–Ga–Ga 117°) and 7 Ca (2 at 3.10, 3 at 3.18 and 2 at 3.24 Å)"}, "shortest_distances_of_other_pairs_Å": {"Pt–Pt": 3.87}, "lowest_mixture_of_other_formulas": [{"formula": "Ca3Pt2Ga2", "space_group": "Pbcm", "share_of_atoms": 0.7, "formation_energy_eV_per_atom": -0.936, "structure_is_from": "the Materials Project"}, {"formula": "CaGa2", "space_group": "P6_3/mmc", "share_of_atoms": 0.3, "formation_energy_eV_per_atom": -0.601, "structure_is_from": "the Materials Project"}], "energy_above_that_mixture_meV_per_atom": 39}, "structure": {"cell": {"a": 10.686, "b": 4.428, "c": 10.698, "beta": 116.6}, "sites": [["Ca", "4i", 0.0002, 0, 0.1682], ["Ca", "4i", 0.193, 0, 0.6146], ["Pt", "4i", 0.2822, 0, 0.1598], ["Ga", "4i", 0.3335, 0, 0.9417], ["Ga", "4i", 0.4906, 0, 0.6151]], "relaxed_in": "r²SCAN", "before_relaxation": {"source": "a calculated one from the Alexandria database", "space_group": "C2/m", "cell": {"a": 10.846, "b": 4.372, "c": 10.843, "beta": 116.24}, "sites": [["Ca", "4i", 0, 0, 0.1686], ["Ca", "4i", 0.1939, 0, 0.6152], ["Pt", "4i", 0.2841, 0, 0.1629], ["Ga", "4i", 0.3368, 0, 0.9436], ["Ga", "4i", 0.4863, 0, 0.6141]]}}, "notes_on_the_results": {"notes": ["The relaxed crystal is itself among the listed phases, one from Alexandria.", "No moments survive from a start with parallel spins."]}, "run_times": {"relaxation_and_ground_state": ["The learned potential PET-MAD, first guess at the structure, which DFT may not use (10 atoms): 14 s on 4 vCPUs (AMD EPYC).", "r²SCAN single point, 2 runs (10 atoms): 19 s (48 k-points, spin-polarised) and 19 s (192 k-points, light settings) on 4 vCPUs (AMD EPYC).", "r²SCAN single point, 2 runs (10 atoms): 13 s (192 k-points, spin-polarised, light settings) and 16 s (450 k-points) on 16 vCPUs (AMD EPYC).", "r²SCAN relaxation (10 atoms, 200 k-points, 6 steps): 14 s on 16 vCPUs (AMD EPYC).", "r²SCAN single point with band energies (10 atoms, 240 k-points, bands at 278 k-points): 30 s on 16 vCPUs (AMD EPYC).", "r²SCAN single point with density of states (10 atoms, 100 k-points, 800-point k-mesh for the density of states): 16 s on 16 vCPUs (AMD EPYC).", "r²SCAN+SOC single point with density of states (10 atoms, 100 k-points, 800-point k-mesh for the density of states): 50 s on 16 vCPUs (AMD EPYC).", "Together these used 41 vCPU-minutes."]}}